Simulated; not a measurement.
{"formula": "TiCu4Au", "space_group": "F-43m", "property": "plasma frequency and Fermi velocity", "method": {"name": "r²SCAN", "program": "The DFT code and BoltzTraP2 26.3.1", "known_error": "In our tests on 28 metals, its plasma frequencies missed the measured ones by 13% in the median and were mostly too high, most of all in the magnets Fe and FeSn, at 1.7 and 2.6 times the measured."}, "notes": ["BoltzTraP2 interpolated the bands from 560 irreducible k-points. The sums over the Fermi surface are at 300 K, without spin–orbit coupling. The plasma frequency is Drude's, unscreened. All electrons are taken to have one mean free path λ, which isn't calculated. Correlations that make electrons heavier are left out."], "values": {"plasma_frequency_eV": 3.62, "rms_fermi_velocity_1e5_m_per_s": 2.86, "resistivity_times_mean_free_path_1e-16_ohm_m2": 11.2}, "structure": {"cell": {"a": 6.793}, "sites": [["Ti", "4a", 0, 0, 0], ["Cu", "16e", 0.6251, 0.6251, 0.6251], ["Au", "4c", 0.25, 0.25, 0.25]], "relaxed_in": "r²SCAN", "starting_structure": "a calculated one from the Alexandria database"}, "ground_state": {"method": "r²SCAN", "program": "dft", "energy_above_hull_meV_per_atom": 5, "magnetic_order": "none"}, "notes_on_the_results": {"notes": ["On their own k-mesh, these sums have 0.80 states per eV and atom at the Fermi level."]}, "run_times": {"this_property": ["r²SCAN single point with band energies, 6 runs (6 atoms, 8×8×8 k-mesh): from 11 s (bands at 45 k-points) to 35 s (bands at 320 k-points) on 4 vCPUs, summing to 2.2 min.", "r²SCAN single point with band energies (6 atoms, 8×8×8 k-mesh, bands at 560 k-points): 14 s on 16 vCPUs (AMD EPYC).", "BoltzTraP2, band interpolation and Boltzmann transport, 4 runs (6 atoms, 5 bands): from 5 s (45 irreducible k-points) to 8 s (560 irreducible k-points) on 4 vCPUs (AMD EPYC), summing to 24 s.", "Together these used 14 vCPU-minutes."]}}